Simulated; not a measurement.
{"formula": "Ba3Fe2TiO8", "space_group": "Ama2", "property": "magnetic ground state among collinear orders", "method": {"name": "r²SCAN+U (U = 2.5 eV on Fe and 1.4 eV on Ti)", "program": "dft", "known_error": "On oxides and halides with a U in our tests, it told rightly whether a magnet has a net moment or is an antiferromagnet in 158 of 184, missed measured ordered moments by 0.3 μB on average, and gave an order to 10 of 11 that really have none. Its competing phases and elements may have used any of our builds. Put on one zero, their energies agreed within 0.13 meV per atom in nine of ten, but about one magnetic run in fifty ended in another state."}, "notes": ["The moments are spins alone, and a site's is that within a sphere whose radius is about 0.4 of its atom's shortest bond.", "A label such as O3 counts that element's sites, in the structure's order.", "In our tests on oxides, the gap in r²SCAN with a U missed measured ones by 0.5 eV on average, and was about as often too wide as too narrow."], "caution": "Some of these results are doubtful; see the notes after them.", "structure": {"cell": {"a": 14.115, "b": 9.911, "c": 5.751}, "sites": [["Ba", "4b", 0.25, -0.0003, 0], ["Ba", "8c", 0.086, 0.1625, 0.4819], ["Fe", "8c", 0.1491, 0.3349, 0.0136], ["Ti", "4a", 0, 0, 0.9953], ["O", "4b", 0.25, 0.2503, 0.2093], ["O", "4b", 0.25, 0.467, 0.9532], ["O", "8c", 0.0772, 0.4093, 0.7295], ["O", "8c", 0.0769, 0.4154, 0.2458], ["O", "8c", 0.0883, 0.1579, 0.9736]], "relaxed_in": "r²SCAN+U (U = 2.5 eV on Fe and 1.4 eV on Ti)", "starting_structure": "a calculated one from the Materials Project"}, "values": {"magnetic_order": "antiferromagnetic", "kind_of_order_is_decided_in_this_method": true, "net_moment_μB_per_formula_unit": 0.0, "site_moments_μB": {"Fe": [3.74, -3.74], "O3": [0.08, -0.08], "O4": [0.17, -0.17], "O5": [0.11, -0.11]}, "list_of_orders": [{"order": "the ground state's order (spins opposed in all of the Fe–Fe pairs at 2.86 Å, all at 5.33 Å and all at 5.37 Å)", "energy_meV_per_magnetic_atom": -22}, {"order": "spins opposed in all of the Fe–Fe pairs at 2.86 Å, all at 5.33 Å and none at 5.37 Å", "energy_meV_per_magnetic_atom": -19.2}, {"order": "spins opposed in none of the Fe–Fe pairs at 2.86 Å, all at 5.33 Å and all at 5.37 Å", "energy_meV_per_magnetic_atom": -16.4}, {"order": "spins opposed in none of the Fe–Fe pairs at 2.86 Å, all at 5.33 Å and none at 5.37 Å", "energy_meV_per_magnetic_atom": -14.3}, {"order": "parallel spins", "energy_meV_per_magnetic_atom": 0}]}, "ground_state": {"method": "r²SCAN+U", "program": "dft", "energy_above_hull_meV_per_atom": 29}, "notes_on_the_results": {"notes": ["By their coarse meshes of k-points, the list's energies can be several meV off.", "Spins are opposed in all of the Fe–Fe pairs at 2.85 Å. The spins form alternating (100) layers, 2.9 to 4.2 Å apart.", "This is the lowest state found from 12 collinear starts. The list's distances and energies, per Fe, are from rougher runs with fewer k-points, on the structure relaxed from parallel spins. With the two compared states relaxed and with the full k-points, this state lies 24 meV per Fe below parallel spins. The list leaves out further states, from −13.1 up."]}}